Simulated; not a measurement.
{"formula": "Nb3V", "space_group": "Fm-3m", "property": "magnetic ordering temperature, exchange couplings and magnons", "method": {"name": "r²SCAN linear response, with a classical Monte Carlo", "program": "The DFT code and UppASD 6.0.2"}, "notes": ["The spins are turned slightly, with all the electrons free to relax, and the energy is mapped on E = −Σ J e·e over pairs of unit vectors, so a positive J favours parallel spins.", "The Curie–Weiss temperature is much rougher than an ordering temperature, and can have the wrong sign where couplings compete.", "A coupling's neighbours are the number of such pairs that an atom of its first site has, on average.", "An element's sites are numbered as they come in the structure.", "The remaining notes are on the crystal's structure and ground state.", "r²SCAN can give a metal moments that are too large, or that the real one lacks, and can choose the wrong order."], "caution": "Some of these results are doubtful; see the notes after them.", "structure": {"cell": {"a": 6.506}, "sites": [["Nb", "4a", 0, 0, 0], ["Nb", "8c", 0.25, 0.25, 0.25], ["V", "4b", 0.5, 0.5, 0.5]], "relaxed_in": "r²SCAN", "starting_structure": "a calculated one from the Open Quantum Materials Database"}, "values": {"neel_temperature_K": 297, "mean_field_temperature_K": 355, "curie_weiss_temperature_K": 1.2, "model_keeps_the_order": true, "magnon_bandwidth_meV": 133, "fastest_magnon_speed_km_per_s": 69, "mean_spins_with_what_they_induce_μB": {"V": 1.84}, "chief_couplings": [{"pair": "V–V", "distance_Å": 4.6, "neighbours": 6, "spins": "parallel", "J_meV": 1.0}, {"pair": "V–V", "distance_Å": 4.6, "neighbours": 6, "spins": "opposed", "J_meV": 0.4}, {"pair": "V–V", "distance_Å": 6.51, "neighbours": 6, "spins": "opposed", "J_meV": -10.2}, {"pair": "V–V", "distance_Å": 7.97, "neighbours": 24, "spins": "half opposed", "J_meV": {"from": 1.5, "to": 2.5}}, {"pair": "V–V", "distance_Å": 9.2, "neighbours": 12, "spins": "parallel", "J_meV": 1.2}, {"pair": "V–V", "distance_Å": 10.29, "neighbours": 12, "spins": "parallel", "J_meV": 1.0}, {"pair": "V–V", "distance_Å": 10.29, "neighbours": 12, "spins": "opposed", "J_meV": 0.3}, {"pair": "V–V", "distance_Å": 11.27, "neighbours": 8, "spins": "opposed", "J_meV": -1.7}]}, "ground_state": {"method": "r²SCAN", "program": "dft", "energy_above_hull_meV_per_atom": 57, "magnetic_order": "antiferromagnetic"}, "notes_on_the_results": {"notes": ["In this calculation it is a metal. The moment on Nb2 (0.16 μB) counts as induced, and not as a spin. Induced moments are by Hirshfeld's partitioning.", "All of one atom's couplings add up to: V +105 meV. In such a sum each counts as positive where it favours this order. The model fades them out between 12 and 24 Å, and each sum is of the faded ones, though the chief couplings are given whole. Pairs that the crystal's symmetry relates have different couplings in this order, which no Heisenberg model on a rigid lattice would give. One cause may be that the order strains the cell, so that the pairs' lengths differ from those listed by up to 0.13 Å. The couplings are therefore averaged for all but the magnons, and then add up to: V +91.7 meV. In the model, parallel spins lie 46 meV per spin above this order, with the structure held.", "In the model this order is stable against every small turn, so no spiral, canting or other order lies lower.", "Couplings that oppose this order cancel 35% of those that favour it. The Monte Carlo's figure is sensitive to errors in that share.", "The magnons are from linear spin-wave theory without anisotropy. The long waves' speed in the slowest direction couldn't be settled. The higher magnons would be broadened by the electrons' spin flips.", "The response is on a k-mesh of 864 points, with a smearing of 0.1 eV.", "A metal's distant couplings converge slowly. In our test on 142 metals of up to 16 atoms, by the force theorem, a k-mesh 1.5 times as fine, with the couplings faded out by 36 Å, changed the mean-field temperature by a median 1%. It changed those stiffnesses and magnon speeds that we would give as values by a median 3%, and one in ten by over 14%, and it reversed the order's stability against small turns in 9 of the metals.", "The remaining notes are on the crystal's structure and ground state.", "In its magnetic order, a distortion strains the crystal by up to 1.1%, which is averaged out in the structure that is given."]}, "run_times": {"this_property": ["r²SCAN single point (8 atoms, 108 k-points, spin-polarised, light settings): 14 s on 4 vCPUs (Intel Xeon).", "r²SCAN single point with exchange couplings (8 atoms, 864 k-points, spin-polarised): 5.6 min on 8 vCPUs (Intel Xeon).", "UppASD, classical Heisenberg Monte Carlo temperature scan with the model's ground state and spin waves (2 spins and 862 couplings per cell, supercells of some thousands of spins): 8.7 min on 2 vCPUs (Intel Xeon).", "Together these used 63 vCPU-minutes."]}}